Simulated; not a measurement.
{"formula": "TiNi3Al2", "space_group": "P4/mmm", "property": "altermagnetism and spin splitting", "method": {"name": "r²SCAN", "program": "dft", "known_error": "Its classing of a given order agreed with a second analysis for all 137 antiferromagnets in our tests, so it is as sure as the calculated order and structure."}, "notes": ["The remaining notes are on the crystal's structure and ground state.", "r²SCAN can give a metal moments that are too large, or that the real one lacks, and can choose the wrong order."], "caution": "The crystal's structure or ground state is in some doubt; see the notes after the results.", "structure": {"cell": {"a": 2.83, "c": 9.182}, "sites": [["Ti", "1a", 0, 0, 0], ["Ni", "1d", 0.5, 0.5, 0.5], ["Ni", "2h", 0.5, 0.5, 0.1872], ["Al", "2g", 0, 0, 0.3409]], "relaxed_in": "r²SCAN", "starting_structure": "a calculated one from the Alexandria database"}, "values": {"is_altermagnet": false, "largest_spin_moment_within_a_sphere_μB": 0.48}, "ground_state": {"method": "r²SCAN", "program": "dft", "energy_above_hull_meV_per_atom": 71, "magnetic_order": "antiferromagnetic", "kind_of_order_is_decided_in_this_method": false}, "notes_on_the_results": {"notes": ["In the calculated order, spins are parallel out to 8.95 Å, and opposed in all of the Ti–Ti pairs at 9.18 Å and in all at 9.61 Å. The real crystal's pattern can be another.", "It isn't an altermagnet, since a translation takes one spin's atoms to the other's, which makes the two spins' bands the same at every k-point. None of the orders that were searched is one.", "The remaining notes are on the crystal's structure and ground state.", "Another structure of this formula, one from Alexandria in space group P-3m1, lies 59 meV per atom below the crystal.", "The magnetic order is undecided, since the lowest states are too close to rank with confidence."]}}